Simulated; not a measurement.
{"formula": "Na2Rh2SnO6", "space_group": "C2/m", "property": "Mössbauer parameters", "of": {"nucleus": "119Sn"}, "method": {"name": "r²SCAN", "program": "dft", "known_error": "In our tests its isomer shifts missed 27 measured ones by 0.12 mm/s on average, and its splittings were typically a quarter off, and too large for tin(II)."}, "notes": ["The parameters are for atoms at rest. Velocities are for the γ ray of 23.87 keV. The splitting has the sign of eQVzz, for the excited level's tabulated quadrupole moment Q of −132 mb (Stone, IAEA, INDC(NDS)-0833, 2021).", "The isomer shift is against CaSnO₃ or SnO₂, from the density at the nucleus by a straight line that is fitted to the measured shifts of 27 sites. How well it ranks similar crystals hasn't been tested.", "Spin–orbit coupling is left out, which can move the gradients at and beside Sn. In our tests it moved some heavy elements' by next to nothing, and Bi's in Bi₂Se₃ by over half.", "The remaining notes are on the crystal's structure and ground state.", "In our tests on compounds of Rh, Ir, Pd, Pt or Au with oxygen or a halogen, the gap in r²SCAN was typically 30 to 50% narrower than HSE06's, which may itself be too wide."], "values": {"sites": {"Sn": {"isomer_shift_mm_per_s": 0.65, "quadrupole_splitting_mm_per_s": -0.88, "Vzz_1e21_V_per_m2": 10.4, "asymmetry": 0.32, "Vzz_axis": "at 75° to its shortest bond (to O)"}}}, "structure": {"cell": {"a": 5.345, "b": 9.353, "c": 5.719, "beta": 109.93}, "sites": [["Na", "4g", 0, 0.1734, 0], ["Rh", "4h", 0, 0.334, 0.5], ["Sn", "2c", 0, 0, 0.5], ["O", "4i", 0.2606, 0, 0.303], ["O", "8j", 0.2357, 0.171, 0.6943]], "relaxed_in": "r²SCAN", "starting_structure": "a calculated one from the Alexandria database"}, "ground_state": {"method": "r²SCAN", "program": "dft", "energy_above_hull_meV_per_atom": 12, "magnetic_order": "none"}, "notes_on_the_results": {"notes": ["By Löwdin's projections, Sn's valence shell holds 0.94 s and 1.48 p electrons, of which the p orbital along the axis of Vzz holds 0.46 electrons, and the two across it 0.51 each on average. These counts move charge from anions to cations, so they compare only between sites with like neighbours, and to about 0.03 electron. In our tests an imbalance of under 0.2 electron followed the gradient poorly. In a few test crystals an s electron was worth about +3.6 mm/s of shift, and a p electron −0.4."]}, "run_times": {"this_property": ["r²SCAN single point with electric field gradients (11 atoms, 294 k-points): 11 s on 4 vCPUs (AMD EPYC).", "r²SCAN single point (11 atoms, 294 k-points): 28 s on 4 vCPUs (Intel Xeon).", "Together these used 2.6 vCPU-minutes."]}}